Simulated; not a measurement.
{"formula": "HfTa2Ru3", "space_group": "Cmmm", "property": "electric field gradients and quadrupole couplings", "method": {"name": "r²SCAN", "program": "dft", "known_error": "In our tests on 74 crystals, none a known magnet or with a U, 83 quadrupole couplings lay typically 10% from the measured ones, but small ones can be far off, and in four salts with nearly degenerate d orbitals Fe's Mössbauer splittings were mostly 1.6 to 3 times too large."}, "notes": ["The gradients are for atoms at rest. Vzz is the tensor's principal value of largest size. A coupling is the size of eQVzz/h, for the isotope's tabulated quadrupole moment Q (Stone, IAEA, INDC(NDS)-0833, 2021). A site's number counts its element's sites in the structure's order.", "Spin–orbit coupling is left out, which can move the gradients at and beside Hf and Ta. In our tests it moved some heavy elements' by next to nothing, and Bi's in Bi₂Se₃ by over half.", "The gradients are those of the magnetic state, whose order, uneven filling of the orbitals or slight distortion can give a site a gradient or an asymmetry that the structure's symmetry forbids. Where it makes a site's atoms differ, the largest is given. An NQR line leaves out the hyperfine field of that order, which would split it.", "The remaining notes are on the crystal's structure and ground state.", "The magnetic orders were compared without spin–orbit coupling, which is strong on Ru, and can change which is lowest."], "caution": "Some of these results are doubtful; see the notes after them.", "values": {"sites": {"Hf": {"Vzz_1e21_V_per_m2": -3.01, "asymmetry": 0.32, "Vzz_axis": "along a", "isotope": "177Hf", "quadrupole_coupling_size_MHz": 246, "highest_NQR_line_MHz": 52.1}, "Ta": {"Vzz_1e21_V_per_m2": null}, "Ru1": {"Vzz_1e21_V_per_m2": 2.3, "asymmetry": 0.1, "isotope": "101Ru", "quadrupole_coupling_size_MHz": 25.6, "highest_NQR_line_MHz": 7.67}, "Ru2": {"Vzz_1e21_V_per_m2": 1.38, "asymmetry": 0.46, "isotope": "101Ru", "quadrupole_coupling_size_MHz": 15.3, "highest_NQR_line_MHz": 4.42}}}, "structure": {"cell": {"a": 4.519, "b": 13.54, "c": 3.156}, "sites": [["Hf", "2a", 0, 0, 0], ["Ta", "4i", 0, 0.3316, 0], ["Ru", "2c", 0.5, 0, 0.5], ["Ru", "4j", 0, 0.1693, 0.5]], "relaxed_in": "r²SCAN", "starting_structure": "a calculated one, made by putting other elements into a structure from the Materials Project or the Crystallography Open Database and relaxing it with the learned potential PET-OMat"}, "ground_state": {"method": "r²SCAN", "program": "dft", "energy_above_hull_meV_per_atom": 70, "magnetic_order": "ferromagnetic"}, "notes_on_the_results": {"notes": ["In 10²¹ V/m², Vzz comes out as +0.94 (asymmetry 0.97) at Ta. That isn't given as a value, since it changes much with the k-points.", "At Hf, a coarser mesh of k-points changes the gradient by 6%.", "At Ru1 and Ru2, a coarser mesh of k-points may change the gradient by up to a quarter, or by 0.04 × 10²¹ V/m² where it is small.", "Where the asymmetry is near 1, Vzz's sign and axis say little.", "The remaining notes are on the crystal's structure and ground state.", "The crystal's relaxation began in space group Pmma with 12 atoms in the primitive cell, and ended within 0.03 Å of the higher symmetry of space group Cmmm.", "DFT often gives a metal weak moments that the real one lacks, so this one's may not be real."]}, "run_times": {"this_property": ["r²SCAN single point with electric field gradients, 2 runs (12 atoms, spin-polarised): 43 s (468 k-points) and 64 s (952 k-points) on 16 vCPUs (AMD EPYC)."]}}